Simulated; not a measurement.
{"formula": "CdCO3", "space_group": "R-3c", "property": "relaxed structure and ground state", "method": {"name": "BLYP", "program": "dft", "in_general": "The crystal is relaxed with density functional theory in a plane-wave PAW code, using BLYP, a GGA functional, with spin. DFT starts from a learned potential's guess (PET-MAD or PET-OMat) where that lies near the starting structure, and from the starting structure too where the guess goes far. A few collinear magnetic orders are tried wherever a moment survives, and the relaxation keeps the starting symmetry unless such an order lowers it. All this is at 0 K, for perfectly ordered crystals, without zero-point energy, spin–orbit coupling, a Hubbard U or long-range dispersion forces."}, "values": {"volume_Å3_per_atom": 12.38, "density_g_per_cm3": 4.62, "formation_energy_eV_per_atom": -1.349, "band_gap_eV": 2.49, "least_direct_gap_eV": 3.43, "magnetic_order": "none"}, "structure": {"cell": {"a": 5.041, "c": 16.883}, "sites": [["Cd", "6b", 0, 0, 0], ["C", "6a", 0, 0, 0.25], ["O", "18e", 0.2578, 0, 0.25]], "relaxed_in": "BLYP", "starting_structure": "a measured one from the Crystallography Open Database", "before_relaxation": {"space_group": "R-3c", "cell": {"a": 4.92, "c": 16.298}, "sites": [["Cd", "6b", 0, 0, 0], ["C", "6a", 0, 0, 0.25], ["O", "18e", 0.2614, 0, 0.25]]}}, "measured": ["Measured at an unlisted temperature: a = 4.920 Å and c = 16.298 Å (American Mineralogist 46, 1283, 1961; COD 9000100). The relaxed volume is 8.8% larger. In the measured cell, the relaxed fractional coordinates put every atom within 0.02 Å of its measured place."], "notes_on_the_results": {"notes": ["Relaxed CdCO₃: space group R-3c, 10 atoms in the primitive cell, 12.38 Å³ per atom, 4.62 g/cm³", "Neighbours: Cd has 6 O at 2.36 Å [CdO₆ octahedron]. C has 3 O at 1.30 Å. O has 1 C at 1.30 Å and 2 Cd at 2.36 Å.", "Formation energy: −1.349 eV per atom, from hcp Cd (space group P6_3/mmc), graphite (space group P6_3/mmc) and O₂ molecules.", "Magnetism: no moments survive from a start with parallel spins.", "Band gap (BLYP): 2.49 eV, indirect, from the zone-boundary point k = (0, 0.5, 1) to Γ. The least direct gap is 3.43 eV, at a point near k = (0.05, 0.04, 0). Here k is in the reciprocal axes of the conventional cell."]}, "run_times": {"this_calculation": ["BLYP single point, 2 runs (10 atoms): 3 s (320 k-points) and 4 s (108 k-points, spin-polarised) on 4 vCPUs (AMD EPYC).", "BLYP relaxation (10 atoms, 108 k-points, 7 steps): 12 s on 4 vCPUs (AMD EPYC).", "BLYP single point with band energies, 4 runs (10 atoms, 108 k-points): from 1 s (bands at 11 k-points) to 5 s (bands at 65 k-points) on 4 vCPUs (AMD EPYC), summing to 12 s.", "Together these used 2.1 vCPU-minutes."]}}